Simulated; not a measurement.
{"step": "Zn(C2H5)2* → Zn(C2H5)* + C2H5*", "covered_by": "Cl*, 9 in the cell, or 8.0 a nm²", "face": "Mo(110)", "about": "Part of a network of reactions for the thermal atomic layer deposition of Mo on itself. The slab was cut from the crystal at rev-vdW-DF2's lattice (a = 3.149 Å), and is 6.7 Å thick, with its lowest 50% of atoms held. In rev-vdW-DF2's tests of this slab with Cl, CO and an adatom, a finer k-mesh than the energies' moved an energy of adsorption by up to 0.03 eV (1.5%), a wider cell (where the site was the same) by 0.02 eV (0.8%), and more held layers by 0.02 eV (0.9%), where the percentages are of those energies' mean size. ", "method": "Plane-wave PAW DFT in our DFT code. rev-vdW-DF2 made the structures and vibrations, from starts that learned potentials proposed, and r²SCAN+rVV10, optB88-vdW and RPBE are single points on those structures. optB88-vdW is close kin to rev-vdW-DF2, so their agreement shows little. RPBE has no dispersion, so it binds large fragments too weakly, to the slab and to each other. A star marks what is adsorbed. Energies are electronic, with no zero-point energy unless they say so. PET-MAD ran with D3 dispersion. The slab is Mo64, with its lowest 32 atoms held, in a cell of 1.12 nm² by 25 Å, with a dipole correction. Its k-mesh is 2×2 shifted for structures and 3×3 for energies, which are extrapolated from a Gaussian smearing of 0.2 eV. Each energy had a search for lower electronic states. rev-vdW-DF2's also tested for a magnet, and the other methods have spin only where it found one. In a bond or a structure the slab's atoms are marked (s) and the layer's (l), and z is from the slab's highest atom under the layer alone. Atoms count as bonded within 1.22 times the sum of their covalent radii plus 0.1 Å, and hollows of different stacking aren't told apart. Wavenumbers are with the slab held still, so by the reduced mass the stretch of a bond to one of its atoms is too low, by up to about half where that atom is much the lighter. The layer is held still too, so the stretch of a heavy atom's bond to one of its light atoms can be several times too low. The layer's copies are spectators, and whatever the equation names is added to them. Every structure has that same count, which stay whole on the slab but are arranged anew, and its energy is taken against the layer alone, as its own search arranged it, which needn't be the lowest way. What is added can squeeze the spectators into the rest of a small cell, which can cost more than on a wide face at this coverage. Only a metal atom that is added, bare or in a complex, may bond to spectators, and not if one of its ligands is their like. Any other bond to one counts as another species, and so as another step. Whether such a layer would form, or last at a process's temperature, isn't tested here. Each reactant and product is at its lowest found, in a cell of its own with the whole layer. But Zn(C2H5)2* was sought by landing the free molecule, so a lower form may lie behind a barrier. A path may pass through such a form, and the values still count from the given one.", "the_layer_alone_in_rev-vdW-DF2": {"copies_by_their_bonds": {"Cl to 3 Mo": 8, "Cl to 4 Mo": 1}}, "search": "The learned potential PET-MAD began 18 scans and 40 guesses with the bonds half made, tried tops in 80 further arrangements of the spectators, and refined the lowest. DFT tried 3 of its lowest paths, and a lower one may exist. Moves between sites, of the spectators too, are taken to be faster than the step.", "known_errors": ["Against 15 barriers of small molecules on Ru, Rh, Ir and NiAl, derived from measurements (three are those of functionals that match molecular beams, one of them RPBE), the mean absolute error was 0.41 eV (46% of the mean size) in rev-vdW-DF2, 0.50 (55%) in r²SCAN+rVV10, 0.35 (39%) in optB88-vdW and 0.16 (18%) in RPBE. On average rev-vdW-DF2 put the 7 from the gas 0.56 eV (77%) too low, the 5 splittings on the surface 0.29 eV (31%) too low and the 3 recombinations 0.28 eV (22%) too high. In rev-vdW-DF2, 29 differences between them of over 0.2 eV (0.87 on average) were 58% off, and 86% had the right sign. So rev-vdW-DF2 missed our pass mark (0.2 eV and 25%, with differences under 50% off and 85% right in sign). RPBE met it. Trends between faces are barely tested. No measured case had a halogen, a precursor or a large ligand, or was on Mo or a silicide.", "In all 26 whole reactions that were checked against tabulated enthalpies (of metal halides, carbonyls and RuO₄), all four methods put the way from the gaseous precursor to the film too far uphill, by a mean 1.6 to 1.9 eV a molecule (47% to 57% of the mean size). Their spread doesn't show this error, and how it's shared among the steps is unknown.", "That check is of clean faces. Among spectators only two values were checked, water's binding among O on Ru and CO's barrier to burning among O on Rh (with 0.44 of a layer, against the measured 0.5), and the mean absolute error was 0.18 eV (20% of the mean size) in rev-vdW-DF2, 0.33 (37%) in r²SCAN+rVV10, 0.18 (21%) in optB88-vdW and 0.27 (30%) in RPBE. These are too few for a pass.", "A lower arrangement may exist. A fragment that is no step's reactant has seldom had such a start.", "Of 161 random states and tops on covered faces, a search twice as long from another seed found one lower by over 0.1 eV for 29 (18%), by 1.12 eV at most, and only a higher one for 25. It found one for 1 of the 2 that had none.", "In 14 random cases with no spin in the narrower cells, VASP's r²SCAN+rVV10 gave the saddles' heights over their two ends within 0.008 eV of this program's on average (1.0% of their mean size), and 0.04 eV at worst."], "outcome": "The top is a saddle that was converged on DFT's forces, with a negative curvature along its mode. DFT relaxations from its two sides gave the structures before and after it. Those could stop at 0.05 eV/Å, so either may be a shelf and no true minimum.", "top_above_the_reactants_eV": {"covered": {"rev-vdW-DF2": 0.26, "r²SCAN+rVV10": 0.35, "optB88-vdW": 0.24, "RPBE": 0.31, "range": "0.11 eV, 38% of their mean size (0.11 eV without RPBE)"}, "clean": {"rev-vdW-DF2": 0.04, "r²SCAN+rVV10": 0.09, "optB88-vdW": 0.01, "RPBE": -0.08}}, "top_above_the_free_molecule_eV": {"covered": {"rev-vdW-DF2": -0.29, "r²SCAN+rVV10": -0.56, "optB88-vdW": -0.27, "RPBE": 1.71, "range": "2.27 eV, 321% of their mean size (0.29 eV without RPBE)", "signs": "differ, but only by RPBE's"}, "clean": {"rev-vdW-DF2": -1.65, "r²SCAN+rVV10": -1.93, "optB88-vdW": -1.7, "RPBE": -0.53}}, "rise_of_the_top_from_the_clean_face_eV": {"rev-vdW-DF2": 1.36, "r²SCAN+rVV10": 1.37, "optB88-vdW": 1.42, "RPBE": 2.24, "range": "0.88 eV, 55% of their mean size (0.06 eV without RPBE)", "signs": "agree"}, "entrance": {"about": "A rough estimate of what it costs to get through the layer. PET-MAD pressed the molecule through the layer onto the slab and lifted it off in several ways, and DFT relaxed only the highest point of the lowest one or two, with the height of its centre held and springs that keep its bonds from stretching far, which can raise it. A point whose layer then moved by over 0.8 Å is passed over, so the easiest way in may be lower. It lay 3.2 Å from the slab. That is no saddle, it includes any rearranging of the layer, and the factor has no entropy.", "above_the_free_molecule_eV": {"r²SCAN+rVV10": 0.1, "optB88-vdW": 0.16, "RPBE": 1.7, "signs": "agree"}, "°C": [200, 300, 400], "log10_Boltzmann_factor": {"rev-vdW-DF2": [-2.6, -2.2, -1.9], "r²SCAN+rVV10": [-1.0, -0.8, -0.7], "optB88-vdW": [-1.7, -1.4, -1.2], "RPBE": [-18.1, -14.9, -12.7], "range": [17.1, 14.1, 12.0], "range_without_RPBE": [1.6, 1.4, 1.2]}}, "rates": {"about": "By transition-state theory, at kT/h over the highest in free energy of the top and the two sides, with no tunnelling, diffusion or count of equivalent paths. Where two fragments meet, a constant is per site, and is to be multiplied by both coverages. The adsorbate's atoms vibrate harmonically on a rigid slab, with imaginary modes and those under 50 cm⁻¹ raised to that, which understates the entropy of what is loosely bound. They leave out the layer's own vibrations and the entropy of its arrangements. The products apart have no energy here, so no rise to them is counted.", "°C": [200, 300, 400], "forward": {"rev-vdW-DF2_zero_point_change_to_the_top_eV": 0.0, "rev-vdW-DF2_prefactor_over_the_top_at_300_°C_per_s": "8.9e+12", "log10_rate_constant_per_s": {"rev-vdW-DF2": [10.1, 10.6, 11.0], "r²SCAN+rVV10": [9.1, 9.8, 10.3], "optB88-vdW": [10.3, 10.8, 11.2], "RPBE": [9.6, 10.2, 10.7], "range": [1.2, 1.0, 0.9], "range_without_RPBE": [1.2, 1.0, 0.9]}}, "from_the_gas": {"about": "Of an ideal gas that is trapped at every collision, and then either leaves or takes this step, on 15 sites a nm². It assumes a free way to where the path begins, which may be a ready hole in the layer, so the real chance may be orders of magnitude lower, as by the entrance's factor.", "collisions_per_site_and_s_at_10_Pa": [7300.0, 6600.0, 6100.0], "log10_chance_per_collision_if_the_way_in_is_free": {"rev-vdW-DF2": [-2.9, -3.3, -3.5], "r²SCAN+rVV10": [-0.3, -0.9, -1.5], "optB88-vdW": [-3.0, -3.4, -3.6], "RPBE": [-24.2, -20.8, -18.4], "range": [23.9, 19.9, 16.9], "range_without_RPBE": [2.7, 2.5, 2.1]}}}, "in_rev-vdW-DF2": {"apart": {"Zn(C2H5)2*": "Zn to 4 Mo; C to 1 Mo; H to 1 Mo"}, "along_the_path": {"before": {"eV_against_the_top_on_the_structures_mesh": -0.23, "parting_Zn1–C9_Å": 2.16, "bonded": "Zn to 4 Mo; C to 1 Mo; H to 1 Mo"}, "top": {"eV_against_the_top_on_the_structures_mesh": 0.0, "parting_Zn1–C9_Å": 3.01, "bonded": "Zn to 4 Mo; C to 1 Mo"}, "after": {"eV_against_the_top_on_the_structures_mesh": -0.17, "parting_Zn1–C9_Å": 3.36, "bonded": "Zn to 3 Mo; C to 2 Mo; H to 1 Mo"}}, "at_the_top": {"bonds_to_the_slab_Å": {"Zn1–Mo(s)": [2.76, 2.78, 2.95, 3.15], "C9–Mo(s)": [2.27]}, "own_bonds_Å": {"Zn1–C2": 1.99, "C2–C5": 1.53, "C9–C12": 1.54}, "bader_charge_e": -0.28, "bader_charges_e": {"Zn1": 0.41, "C2": -0.27, "C5": 0.04, "C9": -0.35, "C12": 0.02}, "work_function_eV": {"the_layer_alone": 4.59, "with_it": 4.57}, "wavenumbers_cm-1": "45 68 82 87 104 107 121 131 187 200 240 247 259 349 428 485 619 866 905 926 940 954 995 1138 1146 1182 1213 1352 1353 1362 1402 1428 1434 1443 1451 2882 2913 2915 2918 2928 2965 2972 2997 3003 3034", "to_the_nearest_spectators_Å": ["H11–Cl(l) 2.40", "H15–Cl(l) 2.53", "Zn1–Cl(l) 3.04"], "structure_Å": "Zn1 0.00 0.00 1.86; C2 0.26 -0.14 3.82; H3 1.16 -0.77 3.94; H4 0.54 0.86 4.18; C5 -0.90 -0.71 4.64; H6 -1.14 -1.74 4.35; H7 -0.65 -0.72 5.72; H8 -1.82 -0.11 4.53; C9 -2.66 1.39 1.97; H10 -2.41 0.37 2.30; H11 -3.76 1.39 2.10; C12 -2.06 2.39 2.97; H13 -2.58 2.32 3.95; H14 -1.00 2.18 3.16; H15 -2.12 3.44 2.65; Mo(s) -1.07 -1.20 -0.41; Mo(s) -1.96 1.37 -0.19; Mo(s) 1.66 -1.17 -0.29; Mo(s) 0.74 1.42 -0.39; Cl(l) -5.95 2.25 1.66; Cl(l) -4.01 4.77 1.62; Cl(l) 1.24 2.77 1.65"}}, "notes": ["Where a top lies below the reactants or the products, the barrier is only the rise to the higher of those.", "In RPBE the reactant lies above the free molecule at this structure, so barriers and rates from that state mean little there."], "doubts": ["Some of these results are doubtful; see the notes after them."], "notes_on_the_results": {"doubts": ["In rev-vdW-DF2 1 of 5 starts of Zn(C2H5)2* on the clean face didn't stay as they were. The lowest of those became Zn(C2H5)* + C2H5*, 0.85 eV below the given state, which may be short-lived.", "On PET-MAD 19 of 112 starts of Zn(C2H5)2* on the clean face broke up, so it may split as it lands. Its state is only the lowest that stayed whole.", "On a rigid slab the saddle has no imaginary mode, so its lowest one is left out of the rates."]}, "run_times": ["a search for a fragment's layers with the learned potential PET-MAD (80 atoms): 1,005 s on 16 vCPUs (AMD EPYC).", "anneals by molecular dynamics, and relaxations with a learned potential, and not DFT (73 atoms): 76 s on one shared H100.", "relaxations with a learned potential, and not DFT (73 atoms): 2 s on one shared H100.", "rev-vdW-DF2 relaxation of a slab in our DFT code, 5 runs (73 atoms): 45 to 100 s each on 16 vCPUs (AMD EPYC).", "rev-vdW-DF2 single point on a slab in our DFT code, with a search for lower electronic states, 4 runs (73 to 88 atoms): 20 to 622 s each on 16 vCPUs (AMD EPYC, Intel Xeon).", "a search for a fragment's poses with the learned potential PET-MAD (79 atoms): 769 s on 16 vCPUs (AMD EPYC).", "a search for a step's saddles with the learned potential PET-MAD, 2 runs (79 to 88 atoms): 1,329 to 2,488 s each on 16 vCPUs (AMD EPYC, Intel Xeon).", "a search for a fragment's poses among spectators with the learned potential PET-MAD (88 atoms): 684 s on 16 vCPUs (AMD EPYC).", "rev-vdW-DF2 search for a saddle and its ends in our DFT code, with the learned potential PET-MAD choosing the steps (88 atoms): 910 s on 16 vCPUs (AMD EPYC).", "r²SCAN+rVV10 single point on a slab in our DFT code, with a search for lower electronic states, 2 runs (73 to 88 atoms): 122 to 566 s each on 16 vCPUs (AMD EPYC, Intel Xeon).", "optB88-vdW single point on a slab in our DFT code, with a search for lower electronic states, 2 runs (73 to 88 atoms): 48 to 66 s each on 16 vCPUs (AMD EPYC).", "RPBE single point on a slab in our DFT code, with a search for lower electronic states, 2 runs (73 to 88 atoms): 36 to 72 s each on 16 vCPUs (AMD EPYC, Intel Xeon).", "rev-vdW-DF2 force constants of an adsorbate by finite differences in our DFT code, 3 runs (88 atoms): 798 to 1,706 s each on 16 vCPUs (AMD EPYC, Intel Xeon)."]}